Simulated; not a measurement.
{"formula": "Pr3Ag4Sn4", "space_group": "Immm", "property": "Bader charges", "method": {"name": "r²SCAN, with Bader's analysis of the density", "program": "our DFT code", "known_error": "In our tests on ten compounds of lanthanides with 4f in the core, our DFT code's charge on the lanthanide was 0.03 to 0.08 e higher than VASP's, and no other element's differed by more."}, "notes": ["Sites are numbered by element in the order of the structure's list, and are given only where an element's atoms differ by 0.05 e or more.", "A Bader charge is not an oxidation state: in a salt it's usually smaller, and in an alloy it also counts how the atoms share the space.", "Our own script averages the atoms' charges, and gives any maximum of the density on a bond between two like atoms of a non-metal or metalloid to those atoms.", "Electrons between the atoms, as in an electride, count as an atom's unless the density has a maximum there.", "The values leave out spin–orbit coupling.", "The remaining notes are on the crystal's structure and ground state.", "Pr is calculated as trivalent, with its 4f electrons held in the core, so their moment and levels are left out. Its PAW file is pslibrary's, regenerated with an added f projector that was set by agreement with VASP.", "The ground state's values with spin–orbit coupling are our DFT code's without it, plus the changes that VASP finds in r²SCAN, since our DFT code can't add it with our PAW files that hold 4f electrons in the core."], "structure": {"cell": {"a": 4.696, "b": 7.403, "c": 15.606}, "sites": [["Pr", "2a", 0, 0, 0], ["Pr", "4j", 0.5, 0, 0.3696], ["Ag", "8l", 0, 0.3067, 0.3304], ["Sn", "4h", 0, 0.1935, 0.5], ["Sn", "4i", 0, 0, 0.2156]], "relaxed_in": "r²SCAN", "starting_structure": "a calculated one from the Materials Project"}, "values": {"mean_charges_e": {"Pr": 1.48, "Ag": -0.47, "Sn": -0.65}, "charges_of_unlike_sites_e": {"Sn1": -0.91, "Sn2": -0.38}, "mean_basin_volumes_Å3": {"Pr": 22.8, "Ag": 22.0, "Sn": 28.7}}, "ground_state": {"method": "r²SCAN", "program": "our DFT code", "energy_above_hull_meV_per_atom": 0, "magnetic_order_without_4f_moments": "none"}, "run_times": {"this_property": ["Our DFT code, r²SCAN single point with Bader charges (11 atoms, 432 k-points): 20 s on 16 vCPUs (AMD EPYC)."]}}